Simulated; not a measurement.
{"formula": "Fe2P2O7", "space_group": "C2/m", "property": "relaxed structure and formation energy", "method": {"name": "r²SCAN+U (U = 2.5 eV on Fe)", "program": "dft", "known_error": "On oxides and halides with a U in our tests, it missed measured formation enthalpies by 0.03 eV per atom and volumes by 1% on average. Its competing phases and elements may have used any of our builds. Put on one zero, their energies agreed within 0.13 meV per atom in nine of ten, but about one magnetic run in fifty ended in another state."}, "notes": ["A learned potential took the relaxation's first steps, and DFT finished it. No distortion of lower symmetry was looked for, except any that an order of spins or orbitals brings, so the crystal may be unstable against one.", "The hull is built from a list of measured and predicted phases of these elements, in the same method. Most of those were relaxed by a learned potential and then loosely by DFT, which in a few left the potential's cell as it was.", "The energies of the metals with a U, and of O₂, F₂ and Cl₂, each have a shift that is fitted to measured formation enthalpies.", "A label such as O1 counts that element's sites, in the structure's order.", "The formation energy is relative to Fe's fitted energy, black P (measured enthalpies usually start from red P or else from white P, which lies higher) and O₂'s fitted energy.", "Its gap is called direct or indirect in the zone of the magnetic cell, which is twice as large as the crystal's primitive cell and folds its bands.", "In our tests on oxides, the gap in r²SCAN with a U missed measured ones by 0.5 eV on average, and was about as often too wide as too narrow.", "r²SCAN+U can choose the wrong magnetic order, or give one to a crystal that really has none."], "caution": "Some of these results are doubtful; see the notes after them.", "values": {"formation_energy_eV_per_atom": -2.222, "energy_above_hull_meV_per_atom": 8, "band_gap_eV": 3.23, "gap_is_direct": false, "least_direct_gap_eV": 3.28, "density_g_per_cm3": 3.88, "volume_Å3_per_atom": 11.12, "magnetic_order": "antiferromagnetic", "kind_of_order_is_decided_in_this_method": true, "net_moment_μB_per_formula_unit": 0.0, "dimensions_of_bonding": 3, "is_polar": false, "nearest_neighbours_Å": {"P–O": 1.52, "Fe–O": 2.07}, "neighbours": {"Fe": "6 O (2 at 2.07, 2 at 2.12 and 2 at 2.31 Å)", "P": "4 O (3 at 1.52 and 1 at 1.58 Å)", "O1": "2 P at 1.58 Å (180° apart)", "O2": "1 P at 1.52 Å and 2 Fe at 2.12 Å", "O3": "1 P at 1.52 Å and 2 Fe at 2.07 and 2.31 Å"}, "shortest_distances_of_other_pairs_Å": {"Fe–Fe": 3.3}, "lowest_mixture_of_other_formulas": [{"formula": "Fe3(PO4)2", "space_group": "P2_1/c", "share_of_atoms": 0.591, "formation_energy_eV_per_atom": -2.156, "structure_is_from": "the Materials Project"}, {"formula": "FeP2O6", "space_group": "C2/c", "share_of_atoms": 0.409, "formation_energy_eV_per_atom": -2.291, "structure_is_from": "the Materials Project"}], "energy_above_that_mixture_meV_per_atom": -11}, "measured": ["Measured at an unlisted temperature, in space group P-1: a = 4.495 Å, b = 5.258 Å, c = 5.485 Å, α = 103.65°, β = 97.97° and γ = 99.02° (Henry et al., Journal of Applied Crystallography, 2003; COD 2300034). The relaxed volume is the same. The relaxed crystal is more symmetric than the measured one: its cell's shape differs by strains of up to 3.0%, and its atoms are displaced by up to 0.11 Å.", "Measured on Fe2P2O7 (P21/c): volume 10.37 Å³/atom (296 K, diffraction).", "Measured on Fe2P2O7 (P21/c): volume 11.11 Å³/atom (298 K, diffraction)."], "structure": {"cell": {"a": 6.621, "b": 8.561, "c": 4.449, "beta": 103.97}, "sites": [["Fe", "4g", 0, 0.3075, 0], ["P", "4i", 0.2153, 0, 0.4067], ["O", "2c", 0, 0, 0.5], ["O", "4i", 0.3769, 0, 0.7149], ["O", "8j", 0.2219, 0.1477, 0.2184]], "relaxed_in": "r²SCAN+U (U = 2.5 eV on Fe)", "before_relaxation": {"source": "a guess, made by putting other elements into another crystal's structure, and relaxing or resizing it with learned potentials", "space_group": "C2/m", "cell": {"a": 6.562, "b": 8.413, "c": 4.459, "beta": 103.17}, "sites": [["Fe", "4g", 0, 0.3071, 0], ["P", "4i", 0.2171, 0, 0.4074], ["O", "2c", 0, 0, 0.5], ["O", "4i", 0.3757, 0, 0.7135], ["O", "8j", 0.2248, 0.1496, 0.2182]]}}, "notes_on_the_results": {"notes": ["Through its 6 O, Fe shares edges with 3 Fe, and corners with 6 P. Through its 4 O, P shares corners with 6 Fe and 1 P (P–O–P 180°).", "The crystal lies 8 meV per atom above another structure of this formula, a measured one (COD 4000291) in space group P2_1/c. That structure has a formation energy of −2.231 eV per atom and 11.1 Å³ per atom, and is listed with 22 atoms in its primitive cell. On its own mesh of k-points, that structure's gap is 3.4 eV in r²SCAN+U (a full calculation may find another magnetic order, and a gap that differs by about 1 eV).", "The relaxed crystal is itself among the listed phases, one built by analogy.", "Occupations of the d shells' natural orbitals, out of 1 for each spin, with U = 2.5 eV on Fe: Fe, majority 1.00 × 3, 0.99 × 2 and minority 0.99, 0.10, 0.06, 0.03 × 2.", "The electrons with a U may settle in several states, and this is the lowest that a search found in this cell."]}, "run_times": {"relaxation_and_ground_state": ["The learned potential PET-OMat, first guess at the structure, which DFT may not use (11 atoms): 7 s on 4 vCPUs (AMD EPYC).", "r²SCAN+U single point, 18 runs: from 6 s (11 atoms, 80 k-points, light settings) to 24 s (22 atoms, 48 k-points, spin-polarised, light settings) on 4 vCPUs (Intel Xeon), summing to 4.7 min.", "r²SCAN+U single point, 8 runs (spin-polarised): from 10 s (22 atoms, 40 k-points, light settings) to 86 s (22 atoms, 192 k-points) on 16 vCPUs (Intel Xeon), summing to 3.5 min.", "r²SCAN+U search for the lowest filling of the orbitals, 2 runs (spin-polarised, light settings): 32 s (22 atoms, 12 k-points) and 2.2 min (11 atoms, 24 k-points) on 4 vCPUs (Intel Xeon).", "r²SCAN+U relaxation (11 atoms, 80 k-points, spin-polarised, 7 steps): 6 s on 16 vCPUs (AMD EPYC).", "r²SCAN+U single point with band energies, 2 runs (22 atoms, 192 k-points, spin-polarised): 53 s (bands at 37 k-points) and 79 s (bands at 155 k-points) on 16 vCPUs (Intel Xeon).", "Together these used 2.0 vCPU-hours."]}}